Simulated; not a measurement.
{"formula": "AgPdF6", "space_group": "P-1", "property": "phonon spectrum", "method": {"name": "harmonic phonons by finite displacements in r²SCAN", "program": "The DFT code for the forces and phonopy 4.13 for the interpolation, with our own scripts for the force constants and sums", "known_error": "In our tests of r²SCAN on magnetic insulators, mostly with a U, the highest optical frequency at Γ, without any longitudinal shift, was typically 1% from the measured one and at worst 35% (17 crystals), and the entropy, which lacks the spins' part, up to 22% too low (4)."}, "notes": ["The force constants are from frozen waves at 20 distinct wavevectors, on a superlattice that is at least 19 Å across.", "The LO–TO splitting is from Born charges and ε∞ found by perturbation theory with PBEsol+U, on the crystal as relaxed in PBEsol+U, with a U of 5 eV on Ag, so the longitudinal modes and the highest frequency are less sure than the rest.", "The sums over the modes are given whether or not the crystal survives to each temperature, and leave out anharmonicity, thermal expansion and the spins' part.", "An instability between the calculated wavevectors could be missed, as could a weak one to a uniform strain.", "The Debye temperature is that of a Debye spectrum with the same mean frequency, and can lie far from the usual one, which rests on the sound waves.", "Wavevectors q are in the reciprocal axes of the conventional cell.", "The remaining notes are on the crystal's structure and ground state.", "r²SCAN can choose the wrong magnetic order, or give one to a crystal that really has none."], "caution": "Some of these results are doubtful; see the notes after them.", "values": {"has_imaginary_modes": false, "highest_frequency_cm-1": 625, "optical_frequencies_at_gamma_cm-1": [52, 76, 76, 82, 102, 111, 116, 126, 126, 128, 155, 162, 164, 177, 185, 210, 213, 220, 222, 240, 241, 249, 253, 254, 265, 266, 305, 309, 312, 325, 347, 362, 366, 492, 508, 526, 526, 534, 543, 543, 559, 585, 586, 592, 622], "frequencies_at_zone_boundary_cm-1": {"q = (0, 0, 1/2)": [29, 32, 40, 44, 61, 62, 89, 97, 106, 113, 130, 131, 150, 152, 158, 158, 184, 189, 210, 212, 219, 225, 241, 242, 246, 249, 260, 263, 273, 282, 318, 318, 337, 342, 362, 362, 492, 508, 529, 529, 533, 538, 558, 559, 586, 586, 623, 624], "q = (0, 1/2, 0)": [40, 57, 63, 64, 73, 78, 88, 93, 108, 113, 113, 116, 130, 143, 155, 155, 170, 184, 212, 212, 224, 228, 236, 236, 248, 250, 255, 270, 278, 281, 314, 317, 335, 341, 363, 367, 495, 511, 529, 530, 535, 536, 559, 560, 589, 593, 602, 608], "q = (1/2, 0, 0)": [45, 58, 60, 72, 75, 78, 96, 101, 109, 110, 120, 121, 130, 142, 155, 160, 165, 177, 214, 214, 225, 225, 231, 235, 241, 242, 261, 270, 282, 282, 309, 311, 343, 344, 364, 367, 502, 508, 527, 530, 534, 536, 558, 560, 591, 594, 601, 605], "q = (0, 1/2, 1/2)": [45, 59, 67, 68, 72, 83, 86, 92, 93, 105, 114, 118, 131, 147, 151, 159, 169, 191, 205, 213, 219, 232, 236, 243, 243, 252, 254, 272, 274, 295, 305, 309, 335, 344, 362, 371, 495, 512, 527, 528, 536, 543, 546, 564, 589, 590, 604, 611], "q = (1/2, 0, 1/2)": [47, 59, 70, 71, 79, 86, 90, 95, 96, 106, 114, 119, 136, 145, 157, 157, 164, 191, 204, 219, 220, 225, 228, 233, 245, 250, 259, 270, 272, 293, 307, 313, 336, 345, 366, 369, 502, 507, 527, 528, 534, 545, 545, 563, 588, 595, 603, 607], "q = (1/2, 1/2, 1/2)": [54, 55, 68, 72, 75, 82, 84, 97, 110, 113, 116, 117, 125, 138, 156, 157, 171, 179, 211, 213, 224, 225, 228, 233, 241, 248, 258, 266, 285, 286, 305, 319, 345, 352, 362, 364, 502, 512, 527, 530, 537, 538, 560, 563, 585, 596, 603, 604], "q = (1/2, 1/2, 0)": [59, 63, 66, 72, 75, 86, 88, 92, 95, 106, 115, 122, 129, 135, 151, 159, 166, 200, 201, 215, 219, 224, 231, 240, 240, 248, 249, 273, 278, 292, 307, 321, 334, 352, 363, 369, 497, 515, 527, 530, 534, 545, 546, 568, 587, 594, 596, 613]}, "dispersion_cm-1": {"(ζ, 0, 0)": {"ζ = 0": [0, 0, 0, 52, 76, 76, 82, 102, 111, 116, 126, 127, 135, 158, 163, 166, 177, 185, 210, 213, 220, 222, 240, 241, 249, 253, 254, 265, 266, 305, 309, 312, 325, 347, 362, 367, 492, 508, 526, 529, 535, 543, 543, 565, 586, 592, 611, 622], "ζ = 1/4": [27, 37, 58, 64, 68, 81, 86, 101, 108, 116, 119, 127, 134, 146, 158, 161, 176, 181, 213, 215, 219, 224, 233, 239, 242, 247, 262, 266, 271, 292, 310, 319, 327, 351, 361, 366, 499, 508, 526, 529, 535, 541, 555, 563, 589, 594, 607, 610], "ζ = 1/2": [45, 58, 60, 72, 75, 78, 96, 101, 109, 110, 120, 121, 130, 142, 155, 160, 165, 177, 214, 214, 225, 225, 231, 235, 241, 242, 261, 270, 282, 282, 309, 311, 343, 344, 364, 367, 502, 508, 527, 530, 534, 536, 558, 560, 591, 594, 601, 605]}, "(0, ζ, 0)": {"ζ = 0": [0, 0, 0, 52, 76, 76, 82, 104, 111, 116, 126, 126, 131, 156, 164, 170, 177, 185, 210, 213, 220, 222, 240, 241, 249, 253, 255, 265, 266, 305, 309, 312, 325, 347, 364, 366, 492, 508, 526, 526, 539, 543, 543, 560, 586, 590, 615, 622], "ζ = 1/4": [24, 37, 57, 58, 71, 80, 84, 101, 105, 118, 118, 125, 127, 144, 158, 164, 177, 186, 210, 212, 225, 226, 235, 238, 248, 250, 253, 267, 274, 292, 308, 323, 327, 346, 363, 366, 494, 510, 527, 528, 538, 540, 552, 560, 589, 594, 607, 614], "ζ = 1/2": [40, 57, 63, 64, 73, 78, 88, 93, 108, 113, 113, 116, 130, 143, 155, 155, 170, 184, 212, 212, 224, 228, 236, 236, 248, 250, 255, 270, 278, 281, 314, 317, 335, 341, 363, 367, 495, 511, 529, 530, 535, 536, 559, 560, 589, 593, 602, 608]}, "(0, 0, ζ)": {"ζ = 0": [0, 0, 0, 52, 76, 77, 82, 102, 111, 116, 126, 126, 128, 156, 162, 175, 177, 185, 210, 213, 220, 222, 240, 241, 249, 253, 255, 266, 266, 305, 309, 312, 325, 349, 362, 367, 492, 508, 526, 528, 536, 543, 543, 564, 585, 586, 614, 622], "ζ = 1/4*": [16, 19, 31, 47, 61, 84, 86, 93, 110, 113, 128, 129, 136, 156, 160, 165, 183, 187, 210, 213, 219, 224, 240, 241, 248, 251, 257, 264, 268, 292, 312, 322, 326, 347, 361, 365, 492, 508, 527, 529, 536, 537, 552, 563, 585, 586, 617, 624], "ζ = 1/2": [29, 32, 40, 44, 61, 62, 89, 97, 106, 113, 130, 131, 150, 152, 158, 158, 184, 189, 210, 212, 219, 225, 241, 242, 246, 249, 260, 263, 273, 282, 318, 318, 337, 342, 362, 362, 492, 508, 529, 529, 533, 538, 558, 559, 586, 586, 623, 624]}}, "density_of_states": {"bin_width_cm-1": 40, "percent_of_modes": [2, 10, 12, 10, 5, 12, 10, 6, 5, 4, 0, 0, 4, 10, 7, 4]}, "mean_frequency_cm-1": 283, "mean_frequency_by_element_cm-1": {"Ag": 144, "Pd": 270, "F": 308}, "debye_temperature_of_the_mean_frequency_K": 542, "widest_gap_cm-1": 121, "branch_groups": [{"branches": 36, "range_cm-1": [0, 371], "kinetic_energy_percent": {"F": 72, "Ag": 17, "Pd": 12}}, {"branches": 2, "range_cm-1": [492, 515], "kinetic_energy_percent": {"F": 90}}, {"branches": 10, "range_cm-1": [525, 625], "kinetic_energy_percent": {"F": 84, "Pd": 15}}], "zero_point_energy_meV_per_atom": 52.6, "vibrational_free_energy_meV_per_atom": {"50 K": 52, "100 K": 49, "200 K": 36, "298 K": 13, "600 K": -94, "1000 K": -293}, "vibrational_entropy_J_per_K_mol_atoms": {"50 K": 2.8, "100 K": 8.1, "200 K": 17.9, "298 K": 25.6, "600 K": 41.3, "1000 K": 53.7}, "isochoric_heat_capacity_J_per_K_mol_atoms": {"50 K": 5.0, "100 K": 10.7, "200 K": 17.5, "298 K": 20.7, "600 K": 23.7, "1000 K": 24.5}, "isochoric_specific_heat_at_298_K_J_per_g_K": 0.505, "mean_on_site_force_constant_N_per_m": {"Ag": 188, "Pd": 732, "F": 139}, "rms_displacement_along_one_axis_at_298_K_Å": null, "rms_displacement_along_one_axis_at_0_K_Å": null, "rms_displacement_by_axis_at_298_K_Å": null}, "structure": {"cell": {"a": 4.973, "b": 5.037, "c": 10.033, "alpha": 77.1, "beta": 77.61, "gamma": 60.98}, "sites": [["Ag", "1a", 0, 0, 0], ["Ag", "1h", 0.5, 0.5, 0.5], ["Pd", "2i", 0.2019, 0.2856, 0.2497], ["F", "2i", 0.0768, 0.6717, 0.8687], ["F", "2i", 0.138, 0.437, 0.6328], ["F", "2i", 0.1579, 0.951, 0.3626], ["F", "2i", 0.2607, 0.6265, 0.1361], ["F", "2i", 0.4654, 0.9791, 0.8658], ["F", "2i", 0.4898, 0.2318, 0.3672]], "relaxed_in": "r²SCAN", "starting_structure": "a measured one from the Crystallography Open Database"}, "ground_state": {"method": "r²SCAN", "program": "dft", "energy_above_hull_meV_per_atom": 0, "magnetic_order": "ferromagnetic"}, "notes_on_the_results": {"notes": ["No mode is imaginary at the wavevectors that were calculated. Between them the interpolation dips to 6i cm⁻¹ in a few modes, which is probably its own error.", "The optical frequencies at Γ are without the shift of the longitudinal modes, which takes none above the highest.", "The zone's boundary is listed only where a wave doubles the cell. The softest mode there has 40% of its kinetic energy on F, 35% on Pd and 25% on Ag, and moves the atoms mostly along a.", "The displacements are unsettled and may be far off, and the sums at 50 to 200 K are less sure than the rest, since they rest on the longest waves, which the interpolation makes too soft.", "The forces are those of its calculated ferromagnetic order at 0 K.", "The dispersion's lines are in the reciprocal axes of the conventional cell, and run from Γ up to the wave that doubles the primitive cell. A point with * is interpolated, which is least sure for the lowest branches, and can make a real mode imaginary. At ζ = 0 the longitudinal modes have their shift for that direction. Here the interpolation may well make the lowest modes too soft.", "The remaining notes are on the crystal's structure and ground state.", "Without a U, the gap in r²SCAN of a compound with moments on an open d shell can be several times too narrow."]}, "run_times": {"this_property": ["r²SCAN single point, 236 runs (spin-polarised): from 39 s (16 atoms, 256 k-points) to 2.3 min (32 atoms, 128 k-points) on 16 vCPUs, summing to 6.1 h.", "r²SCAN single point, 292 runs (64 atoms, 64 k-points, spin-polarised): 1.9 to 10 min each on 16 vCPUs, summing to 15 h.", "PBEsol+U single point, 4 runs (16 atoms, spin-polarised): from 11 s (24 k-points, light settings) to 34 s (60 k-points) on 4 vCPUs (AMD EPYC), summing to 88 s.", "PBEsol+U single point, 2 runs (16 atoms, 192 k-points, spin-polarised): 22 to 26 s each on 16 vCPUs (AMD EPYC).", "PBEsol+U search for the lowest filling of the orbitals, 2 runs (16 atoms, 12 k-points, spin-polarised, light settings): 9 to 38 s each on 4 vCPUs (AMD EPYC).", "PBEsol+U relaxation (16 atoms, 96 k-points, spin-polarised, 8 steps): 32 s on 16 vCPUs (AMD EPYC).", "PBEsol+U single point with band energies, 2 runs (16 atoms, 192 k-points, spin-polarised): 17 s (bands at 44 k-points) and 56 s (bands at 349 k-points) on 16 vCPUs (AMD EPYC).", "PBEsol+U DFPT permittivity and Born charges with their ground state (16 atoms, 192 k-points, 384-point k-mesh for the field's response in a reduced basis, spin-polarised): 5.7 min on 32 vCPUs (AMD EPYC).", "phonopy, phonon spectrum and thermal properties from given force constants (16 atoms): 6 s on 4 vCPUs (AMD EPYC).", "phonopy, phonon density of states from given force constants (16 atoms): 3 s on 4 vCPUs (AMD EPYC).", "phonopy, phonon dispersion from given force constants (16 atoms): 1 s on 4 vCPUs (AMD EPYC).", "Together these used 338 vCPU-hours."]}}